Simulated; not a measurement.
{"formula": "Bi4As2Se3", "space_group": "P-3m1", "property": "refractive index and optical absorption", "method": {"name": "r²SCAN+rVV10 by independent particles, moved to HSE06's gap, without excitons, local fields, phonons or spin–orbit coupling", "program": "dft", "known_error": "In our test on PbTe, whose gap spin–orbit coupling nearly closes, this method falsely made it a solar cell of 28% efficiency."}, "notes": ["Local fields would lower the index and the absorption most for light polarised perpendicular to its layers. In our tests on four layered semiconductors, that index less the one within the layers was 0.2 to 0.6 too high, so a large birefringence may be half the real one, and a small one many times too small or of the wrong sign. If p, d or f levels of Bi form a band edge, spin–orbit coupling mixes them, which can brighten a weak or forbidden transition, though not one that parity forbids.", "The onsets share the error of HSE06's gap. In our tests on 56 compounds of Tl, Pb or Bi, HSE06 without spin–orbit coupling missed the measured gap by 0.5 eV on average, and was usually too wide.", "The remaining notes are on the crystal's structure and ground state.", "Without spin–orbit coupling, the gap in r²SCAN+rVV10 of a compound of Pb, Bi or Po can be far wider than the real one, as it is in PbTe and Bi₂Te₃.", "With spin–orbit coupling a gap in r²SCAN+rVV10 is usually too narrow, so it needn't be nearer the real one than the gap without."], "caution": "Some of these results are doubtful; see the notes after them.", "values": {"refractive_index_at_long_wavelengths": 5.79, "electronic_permittivity": 33.5, "refractive_index_at_589_nm": 6.44, "refractive_index_at_589_nm_by_polarisation": {"across c": 5.93, "along c": 7.82}, "birefringence_at_long_wavelengths": 0.462, "birefringence_at_589_nm": 1.886, "abbe_number": null, "onset_of_direct_absorption_at_1_per_μm_eV": 0.93, "onset_above_band_gap_eV": 0.32, "onset_of_direct_absorption_at_10_per_μm_eV": 1.2, "direct_absorption_at_589_nm_per_μm": 130, "efficiency_of_an_ideal_solar_cell_0.5_μm_thick_by_direct_absorption_percent": 16.5}, "structure": {"cell": {"a": 4.174, "c": 16.701}, "sites": [["Bi", "2c", 0, 0, 0.3271], ["Bi", "2d", "1/3", "2/3", 0.1155], ["As", "2d", "1/3", "2/3", 0.7899], ["Se", "1a", 0, 0, 0], ["Se", "2d", "1/3", "2/3", 0.4186]], "relaxed_in": "r²SCAN+rVV10", "starting_structure": "a calculated one from the Alexandria database"}, "ground_state": {"method": "r²SCAN+rVV10", "program": "dft", "energy_above_hull_meV_per_atom": 30, "magnetic_order": "none"}, "notes_on_the_results": {"notes": ["Spin–orbit coupling takes much of HSE06's gap, so this spectrum, which lacks it, may be far from the real one.", "Every transition is moved up by 0.13 eV, which makes the least direct gap 0.62 eV, as in HSE06. That is also its band gap.", "The transition across r²SCAN+rVV10's least direct gap, at Γ, is weak: its Kane energy 2|p|²/m is 0.21 eV, as a mean over polarisations (0.00 across c and 0.64 along c). The first transition at that point whose mean Kane energy is 1 eV or more lies 0.62 eV higher.", "Direct absorption that is under 1 per μm, but can still matter in a thick piece, begins at the least direct gap of 0.62 eV.", "The polarisations' onsets lie close together: their spread, from where one reaches 1 per μm to where all do, is 0.02 eV.", "Up to 8 eV, the mean ε₂, smoothed, has a peak of 80 at 2.0 eV.", "Light of 589 nm lies above the direct gap, so the index there is the real part of a complex one, which we haven't tested and which can change fast with the wavelength. The mean index doesn't rise from 656 nm to 486, where it is 8.42 and 3.68, so it has no Abbe number.", "Sunlight (AM1.5G) offers 61.7 mA/cm² above the band gap of 0.62 eV, of which a film 500 nm thick on a mirror, with no reflection at its front, absorbs 52.5. With only the radiative loss of a perfect absorber with that gap, a film's efficiency would be 16.5%.", "Spin–orbit coupling, which is left out, leaves little or no band gap, and may move the onsets too. A solar cell's efficiency could be far from this one."]}, "run_times": {"this_property": ["HSE06 single point with band energies (9 atoms, 98 k-points, bands at 5 k-points): 2.3 min on 16 vCPUs (Intel Xeon).", "r²SCAN+rVV10 single point with independent-particle optics, 2 runs (9 atoms, 225 k-points): 38 s (1 k-point for the optics, 13 empty bands) and 7.5 min (46 empty bands) on 4 vCPUs (AMD EPYC).", "Together these used 69 vCPU-minutes."]}}